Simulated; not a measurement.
{"formula": "GdB6", "space_group": "Pm-3m", "property": "surface energy and work function", "of": {"face": "(1 1 0)", "termination": "half a plane of GdB2, with 2 B at 0.87 Å beneath it as cut"}, "method": {"name": "r²SCAN on a slab", "program": "dft", "known_error": "In our r²SCAN tests on four faces of Fe and Ni, work functions were 0.25 to 1.0 eV too low, and Fe's mean surface energy matched measurement; other magnets' are untested."}, "notes": ["The slab was started in the crystal's magnetic order, and no other was tried at the face.", "The surface stress is rough: in our test on one face of a metal, it went from 0.8 to 1.9 N/m with the mesh and the thickness.", "The moments are sizes, for each element's outermost atoms, however deep those lie. Each is within a sphere whose radius is about 0.4 of its atom's shortest bond, so a change in that bond at the face changes the value by that alone.", "The cut leaves half of one plane on each side, and a face that ends in a whole plane can have very different values.", "The cut breaks 50.5 Gd–B (3.01 Å) and 25.2 B–B (1.74 Å) bonds per nm², for the two new faces together.", "The slab is bare and stoichiometric. A learned potential (PET-OMat, with Tb for Gd) chose its cut and starting positions, from which r²SCAN relaxed it. A reconstruction may have been missed, and no other thickness was tried.", "The remaining notes are on the crystal's structure and ground state.", "r²SCAN can choose the wrong magnetic order in a metal."], "structure": {"cell": {"a": 4.1}, "sites": [["Gd", "1a", 0, 0, 0], ["B", "6f", 0.1991, 0.5, 0.5]], "relaxed_in": "r²SCAN", "starting_structure": "a measured one from the Crystallography Open Database", "slab": {"atoms": 56, "thickness_A": 11.6, "surface_cell": {"a": 5.8, "b": 8.2, "gamma": 90.0}}}, "values": {"surface_energy_J_per_m2": 1.8, "work_function_eV": 3.8, "tensile_surface_stress_averaged_over_directions_N_per_m": 1.6, "outer_atoms_move_out_from_slab_middle_A": {"Gd": -0.39, "B": -0.06}, "moment_within_spheres_of_topmost_atoms_μB": {"Gd": 6.94}, "their_moment_within_spheres_in_the_crystal_μB": {"Gd": 6.97}}, "measured": ["Measured on GdB6 (Pm-3m): work function 2.9 eV.", "Measured on GdB6 (Pm-3m): work function 2.78 eV (thermionic)."], "ground_state": {"method": "r²SCAN", "program": "dft", "energy_above_hull_meV_per_atom": 0, "magnetic_order": "antiferromagnetic"}, "run_times": {"this_property": ["The learned potential PET-OMat, first guess at the structure, which DFT may not use (14 atoms): 11 s on 4 vCPUs (AMD EPYC).", "The learned potential PET-OMat, screening and relaxations of candidate slabs, 4 runs: from 2.4 min (at most 96 atoms, 1 face) to 3.2 min (at most 200 atoms, 1 face) on 16 vCPUs (AMD EPYC), summing to 11 min.", "r²SCAN relaxation in a fixed cell, 4 runs (spin-polarised, cell with vacuum, 6 steps): from 41 s (42 atoms, 49 k-points) to 81 s (70 atoms, 28 k-points) on 16 vCPUs (AMD EPYC), summing to 4.1 min.", "r²SCAN single point, 8 runs (spin-polarised): from 7 s (14 atoms, 1,600 k-points) to 1.8 min (84 atoms, 49 k-points, cell with vacuum) on 16 vCPUs, summing to 5.7 min.", "Together these used 5.6 vCPU-hours.", "These runs were for 4 cuts of its faces together."]}}